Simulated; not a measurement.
{"formula": "RbPbSbBr6", "space_group": "P312", "property": "band gap", "method": {"name": "HSE06, without phonons or spin–orbit coupling, but for the values that name the coupling", "program": "dft", "known_error": "In our tests on ten halides of Tl or Pb, HSE06 without spin–orbit coupling missed the measured gap by 0.3 eV on average, either way."}, "notes": ["The change that spin–orbit coupling makes to the gap is from HSE06 made self-consistent with it.", "In our tests on five halides of Tl or Pb, HSE06's gap with the coupling was 0.4 to 1.0 eV narrower than the measured one."], "structure": {"cell": {"a": 7.559, "c": 7.058}, "sites": [["Rb", "1a", 0, 0, 0], ["Pb", "1d", "1/3", "2/3", 0.5], ["Sb", "1f", "2/3", "1/3", 0.5], ["Br", "6l", 0.3839, 0.0208, 0.2609]], "relaxed_in": "r²SCAN+rVV10", "starting_structure": "a calculated one from the Alexandria database"}, "values": {"band_gap_eV": 3.39, "gap_type": "direct", "valence_top_at": "A", "conduction_bottom_at": "A", "least_direct_gap_eV": 3.39, "band_gap_with_spin_orbit_eV": 3.06, "least_direct_gap_with_spin_orbit_eV": 3.06}, "ground_state": {"method": "r²SCAN+rVV10", "program": "dft", "energy_above_hull_meV_per_atom": 54, "band_gap_eV": 2.94, "band_gap_with_spin_orbit_eV": 2.62, "magnetic_order": "none"}, "run_times": {"this_property": ["HSE06 single point with band energies, 2 runs (9 atoms): 17 s (12 k-points, bands at 2 k-points) and 66 s (36 k-points, bands at 3 k-points) on 16 vCPUs.", "HSE06+SOC single point with band energies (9 atoms, 12 k-points, bands at 2 k-points): 93 s on 16 vCPUs (AMD EPYC).", "Together these used 47 vCPU-minutes."]}}